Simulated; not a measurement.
{"formula": "Ra2NF", "space_group": "R-3m", "property": "relaxed structure and formation energy", "method": {"name": "r²SCAN+rVV10", "program": "dft", "known_error": "On compounds with a large volume per atom in our tests, it missed measured formation enthalpies by 0.06 eV per atom and volumes by 1.7% on average."}, "notes": ["A learned potential took the relaxation's first steps, and DFT finished it. No distortion of lower symmetry was looked for, except any that an order of spins or orbitals brings, so the crystal may be unstable against one.", "The values with spin–orbit coupling rest on a further run, with no atom moved. All the others leave it out.", "The hull is built from a list of measured and predicted phases of these elements, in the same method. Most of those were relaxed by a learned potential and then loosely by DFT, which in a few left the potential's cell as it was.", "The formation energy is relative to bcc Ra, N₂ molecules and F₂ molecules.", "Nearly all the compounds of Ra from which the hull is built are copies of like elements' compounds, so a missing competing phase is likelier than usual.", "Radium has no stable isotope, so this crystal is radioactive."], "caution": "Some of these results are doubtful; see the notes after them.", "values": {"formation_energy_eV_per_atom": -1.822, "energy_above_hull_meV_per_atom": 10, "cohesive_energy_eV_per_atom": 4.08, "band_gap_eV": 1.05, "gap_is_direct": true, "least_direct_gap_eV": 1.05, "density_g_per_cm3": 8.11, "volume_Å3_per_atom": 24.82, "magnetic_order": "none", "formation_energy_with_spin_orbit_eV_per_atom": -1.825, "band_gap_with_spin_orbit_eV": 0.99, "least_direct_gap_with_spin_orbit_eV": 0.99, "dimensions_of_bonding": 3, "is_polar": false, "nearest_neighbours_Å": {"Ra–N": 2.84, "Ra–F": 3.0}, "neighbours": {"Ra": "3 N at 2.84 Å and 3 F at 3.00 Å [RaN₃F₃ octahedron, angles 86 to 93°]", "N": "6 Ra at 2.84 Å", "F": "6 Ra at 3.00 Å"}, "shortest_distances_of_other_pairs_Å": {"Ra–Ra": 3.92}, "lowest_mixture_of_other_formulas": [{"formula": "Ra2N", "space_group": "R-3m", "share_of_atoms": 0.5, "formation_energy_eV_per_atom": -0.428, "structure_is_by_analogy": true}, {"formula": "RaF2", "space_group": "Fm-3m", "share_of_atoms": 0.375, "formation_energy_eV_per_atom": -4.109}, {"formula": "RaN2", "space_group": "C2/c", "share_of_atoms": 0.125, "formation_energy_eV_per_atom": -0.618, "structure_is_by_analogy": true}], "energy_above_that_mixture_meV_per_atom": 10}, "structure": {"cell": {"a": 4.106, "c": 20.401}, "sites": [["Ra", "6c", 0, 0, 0.2567], ["N", "3a", 0, 0, 0], ["F", "3b", 0, 0, 0.5]], "relaxed_in": "r²SCAN+rVV10", "before_relaxation": {"source": "a guess, made by putting other elements into another crystal's structure, with its cell estimated from like compounds, by learned potentials and a fit to DFT's volumes", "space_group": "R-3m", "cell": {"a": 4.093, "c": 20.998}, "sites": [["Ra", "6c", 0, 0, 0.2582], ["N", "3a", 0, 0, 0], ["F", "3b", 0, 0, 0.5]]}}, "notes_on_the_results": {"notes": ["Through its 3 N and 3 F, Ra shares edges with 12 Ra, and corners with 6 Ra (Ra–N/F–Ra 180°).", "Another structure of this formula, one built by analogy with a form of Ba₂NF, in space group I4_1/amd, lies 54 meV per atom above the crystal.", "The relaxed crystal is itself among the listed phases, one built by analogy with a form of Ba₂NF.", "No moments survive from a start with parallel spins.", "The band gap is direct, at the zone-boundary point k = (0, 0.5, 1). Here k is in the reciprocal axes of the conventional cell.", "At its size, the gap in r²SCAN+rVV10 is typically 20 to 40% too narrow, by our tests, and can be under half the real one."]}, "run_times": {"relaxation_and_ground_state": ["The learned potential PET-MAD, first guess at the structure, which DFT may not use (4 atoms): 13 s on 4 vCPUs (AMD EPYC).", "r²SCAN+rVV10 single point, 3 runs (4 atoms): from 14 s (400 k-points) to 30 s (108 k-points, spin-polarised) on 4 vCPUs (Intel Xeon), summing to 62 s.", "r²SCAN+rVV10 relaxation (4 atoms, 108 k-points, 7 steps): 98 s on 4 vCPUs (Intel Xeon).", "r²SCAN+rVV10 single point with band energies, 2 runs (4 atoms, 108 k-points): 14 s (bands at 5 k-points) and 19 s (bands at 68 k-points) on 4 vCPUs (Intel Xeon).", "r²SCAN+rVV10+SOC single point with band energies (4 atoms, 64 k-points, bands at 8 k-points): 46 s on 4 vCPUs (Intel Xeon).", "Together these used 17 vCPU-minutes."]}}